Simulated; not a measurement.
{"formula": "Sr4GaON3", "space_group": "Pbca", "property": "effective masses", "method": {"name": "r²SCAN without spin–orbit coupling or phonons, as the bare bands' conductivity masses, averaged over each edge's carriers at 300 K", "program": "The DFT code and BoltzTraP2 26.3.1", "known_error": "In our tests against HSE06 with spin–orbit coupling, r²SCAN's mean masses were 8% off for the electrons of 12 semiconductors and 13% off for the holes of nine, which were mostly too light."}, "notes": ["A carrier's mass is the harmonic mean over directions.", "The distance to the next band is the least at one k-point, among the states within 0.1 eV of the edge.", "Values are capped at 50 mₑ. A heavier mass is only rough, and the interpolation's noise can make it far too light.", "The remaining notes are on the crystal's structure and ground state.", "The gap in r²SCAN is typically 20 to 30% too narrow, by our tests."], "values": {"electron_mass_mₑ": 0.32, "electron_masses_by_direction_mₑ": {"along b": 0.31, "along c": 0.32, "along a": 0.32}, "electron_density_of_states_mass_mₑ": 0.31, "effective_density_of_conduction_states_at_300_K_per_cm3": 4.3e+18, "conduction_bottom_at": "Γ", "distance_to_the_next_conduction_band_eV": 0.23, "hole_mass_mₑ": 1.0, "hole_masses_by_direction_mₑ": {"along c": 0.67, "along a": 0.68, "along b": "over 50"}, "hole_density_of_states_mass_mₑ": 2.5, "effective_density_of_valence_states_at_300_K_per_cm3": 1e+20, "valence_top_at": "Γ", "distance_to_the_next_valence_band_eV": 0.0}, "structure": {"cell": {"a": 7.317, "b": 23.614, "c": 7.379}, "sites": [["Sr", "8c", 0.0439, 0.063, 0.1424], ["Sr", "8c", 0.0302, 0.7563, 0.7407], ["Sr", "8c", 0.1161, 0.5579, 0.8496], ["Sr", "8c", 0.2171, 0.1444, 0.5147], ["Ga", "8c", 0.2243, 0.1709, -0.0076], ["O", "8c", 0.254, 0.0259, 0.5263], ["N", "8c", 0.0702, 0.1253, 0.8468], ["N", "8c", 0.1225, 0.6277, 0.1491], ["N", "8c", 0.2217, 0.2497, 0.4987]], "relaxed_in": "r²SCAN", "starting_structure": "a measured one from the Crystallography Open Database"}, "ground_state": {"method": "r²SCAN", "program": "dft", "energy_above_hull_meV_per_atom": 65, "magnetic_order": "none"}, "notes_on_the_results": {"notes": ["Holes, whose edge lies at Γ: 0.67 mₑ along c, 0.68 along a and 470 along b, with a harmonic mean of 1.01. Their density-of-states mass, with all bands and valleys, is 2.52 mₑ. At the edge's own wavevector, the next band lies 0.01 eV lower. Among the states within 0.1 eV of the edge, that vertical distance falls to zero."]}, "run_times": {"this_property": ["r²SCAN single point with band energies, 6 runs (72 atoms, 12 k-points): from 36 s (bands at 18 k-points) to 7.5 min (bands at 320 k-points) on 16 vCPUs (AMD EPYC), summing to 23 min.", "BoltzTraP2, band interpolation and Boltzmann transport (72 atoms, 14 bands, 394 irreducible k-points): 8 s on 4 vCPUs (AMD EPYC).", "Together these used 6.2 vCPU-hours."]}}